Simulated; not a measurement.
{"formula": "Tl2ZnGeCl6", "space_group": "R-3", "property": "relaxed structure and formation energy", "method": {"name": "r²SCAN+rVV10", "program": "our DFT code"}, "notes": ["The values with spin–orbit coupling rest on a further run, with no atom moved. All the others leave it out. In our tests on six compounds, our DFT code and VASP differed by 0.01 eV per atom on average in the coupling's effect on the formation energy.", "The hull is built from a list of measured and predicted phases of these elements, in the same method. Most of those were relaxed by a learned potential and then loosely by DFT, which in a few left the potential's cell as it was.", "Without spin–orbit coupling, which lowers free atoms of Tl, Pb, Bi and Po, the cohesive energy is too high.", "Through its 9 Cl, Tl shares faces with 1 Zn and 1 Ge, edges with 6 Tl, 3 Zn and 3 Ge, and corners with 6 Tl. Through its 6 Cl, Zn shares faces with 2 Tl, edges with 6 Tl, and corners with 6 Ge. Through its 6 Cl, Ge shares faces with 2 Tl, edges with 6 Tl, and corners with 6 Zn.", "The formation energy is relative to hcp Tl, hcp Zn, diamond Ge and Cl₂ molecules.", "Our list of phases has no other structure of this formula, so none was compared.", "Without spin–orbit coupling, the gap in r²SCAN+rVV10 of a halide of Tl or Pb is typically about 10% too narrow."], "structure": {"cell": {"a": 7.131, "c": 17.129}, "sites": [["Tl", "6c", 0, 0, 0.2485], ["Zn", "3a", 0, 0, 0], ["Ge", "3b", 0, 0, 0.5], ["Cl", "18f", 0.013, 0.4598, 0.748]], "relaxed_in": "r²SCAN+rVV10", "before_relaxation": {"source": "a calculated one from the Alexandria database", "space_group": "R3", "cell": {"a": 7.412, "c": 22.086}, "sites": [["Tl", "3a", 0, 0, 0], ["Tl", "3a", 0, 0, 0.49], ["Zn", "3a", 0, 0, 0.236], ["Ge", "3a", 0, 0, 0.7837], ["Cl", "9b", 0.0617, 0.3492, 0.8982], ["Cl", "9b", 0.0853, 0.719, 0.3952]]}}, "values": {"formation_energy_eV_per_atom": -1.186, "energy_above_hull_meV_per_atom": 45, "cohesive_energy_eV_per_atom": 3.02, "band_gap_eV": 2.28, "gap_is_direct": false, "least_direct_gap_eV": 2.95, "density_g_per_cm3": 5.02, "volume_Å3_per_atom": 25.14, "magnetic_order": "none", "formation_energy_with_spin_orbit_eV_per_atom": -1.146, "band_gap_with_spin_orbit_eV": 2.27, "least_direct_gap_with_spin_orbit_eV": 2.94, "dimensions_of_bonding": 3, "is_polar": false, "nearest_neighbours_Å": {"Zn–Cl": 2.44, "Ge–Cl": 2.61, "Tl–Cl": 3.23}, "neighbours": {"Tl": "9 Cl (3 at 3.23, 3 at 3.50 and 3 at 3.58 Å) [3 more Cl at 3.90 Å]", "Zn": "6 Cl at 2.44 Å [ZnCl₆ octahedron]", "Ge": "6 Cl at 2.61 Å [GeCl₆ octahedron]", "Cl": "1 Zn at 2.44 Å, 1 Ge at 2.61 Å (Zn–Cl–Ge 165°) and 3 Tl (1 at 3.23, 1 at 3.50 and 1 at 3.58 Å)"}, "lowest_mixture_of_other_formulas": [{"formula": "TlGeCl3", "space_group": "P2_1/m", "share_of_atoms": 0.5, "formation_energy_eV_per_atom": -1.101, "structure_is_from": "Alexandria"}, {"formula": "Tl2ZnCl4", "space_group": "P2_1/m", "share_of_atoms": 0.35, "formation_energy_eV_per_atom": -1.335, "structure_is_by_analogy": true}, {"formula": "ZnCl2", "space_group": "P4_2/nmc", "share_of_atoms": 0.15, "formation_energy_eV_per_atom": -1.424, "structure_is_from": "the Materials Project"}], "energy_above_that_mixture_meV_per_atom": 45}, "notes_on_the_results": {"notes": ["DFT reaches this structure both by itself and after a learned potential has taken the relaxation's first steps. No distortion of lower symmetry was looked for, except any that an order of spins or orbitals brings, so the crystal may be unstable against one.", "The crystal's relaxation began in space group R3 with 10 atoms in the primitive cell, and ended within 0.03 Å of the higher symmetry of space group R-3.", "No moments survive from a start with parallel spins.", "The band gap is indirect, from the zone-boundary point k = (0, 0.5, 1) to the zone-boundary point k = (0.5, 0, 0.5). The least direct gap lies at the zone-boundary point k = (0.5, 0, 0.5). Here k is in the reciprocal axes of the conventional cell."], "on_the_method": {"known_error": "On compounds with a large volume per atom in our tests, it missed measured formation enthalpies by 0.06 eV per atom and volumes by 1.7% on average. Its competing phases and elements may have used any of our builds. Put on one zero, their energies agreed within 0.13 meV per atom in nine of ten, but about one magnetic run in fifty ended in another state."}}, "run_times": {"relaxation_and_ground_state": ["The learned potential PET-MAD, first guess at the structure, which DFT may not use (10 atoms): 14 s on 4 vCPUs (AMD EPYC).", "Our DFT code, r²SCAN+rVV10 single point, 3 runs (10 atoms): from 5 s (3×3×3 k-mesh) to 17 s (25 k-points, spin-polarised) on 4 vCPUs (Intel Xeon), summing to 34 s.", "Our DFT code, r²SCAN+rVV10 relaxation, 3 runs (10 atoms): from 8 s (50 k-points, 4 steps) to 12 s (50 k-points, 7 steps) on 16 vCPUs (Intel Xeon), summing to 28 s.", "Our DFT code, r²SCAN+rVV10 relaxation, 2 runs (10 atoms): 8 s (3×3×3 k-mesh, 2 steps) and 37 s (25 k-points, 12 steps) on 4 vCPUs (Intel Xeon).", "Our DFT code, r²SCAN+rVV10 single point with band energies, 2 runs (10 atoms, 50 k-points): 6 s (bands at 14 k-points) and 9 s (bands at 41 k-points) on 4 vCPUs (Intel Xeon).", "Our DFT code, r²SCAN+rVV10+SOC single point with band energies (10 atoms, 3×3×3 k-mesh, bands at 9 k-points): 6 s on 16 vCPUs (Intel Xeon).", "Together these used 16 vCPU-minutes."]}}